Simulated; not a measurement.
{"formula": "Sr2AlTiS5", "space_group": "Cmc2_1", "property": "spontaneous polarisation and its reversal", "method": {"name": "r²SCAN, by the Berry phase along a path from a relaxed non-polar structure, at 0 K", "program": "The DFT code, with our own scripts for that structure, the path, the branch and the barrier", "known_error": "In our tests on 22 ferroelectric phases, the polarisation at 0 K was typically 28% from the one measured at finite temperature and usually too high, by half or more in all five with barriers under 5 meV per atom. At worst it was 6.6 times the measured one in SrBi₂Ta₂O₉ and 3.5 times in Sn₂P₂S₆, or 1.9 and 2.3 times other published values, which we took up only after seeing those misses. No measurement tests the barrier or the field."}, "notes": ["The polarisation is the change from the reference, a non-polar structure halfway to the reversed crystal, on the one branch that the Berry phase follows over 10 points of a path from there to the crystal, which are interpolated and not relaxed. It is the charge that this route carries, and one that moves other atoms, or turns whole molecules, can give another size or the opposite sign.", "The reference was relaxed with its symmetry held, and is given with its own axes, origin and order of sites.", "The reference is the top of the path. Another route could be easier.", "The ideal field comes from the path's steepest slope of the energy against the polarisation, with the whole crystal turning over at once. Real crystals switch at far lower fields, by moving the walls between domains, if they don't break down first.", "The search went on to far references, which take a large shear, or a shift of over 1.2 Å for some atom or 0.56 Å as a root mean square.", "Of four far references that were found, DFT was given only the one that a learned potential, PET-OMat, chose after relaxing each itself. No value here is the potential's.", "References were sought only in the crystal's primitive cell. An antipolar order that needs a larger cell wasn't tried, and could lie far lower, even below the crystal.", "The remaining notes are on the crystal's structure and ground state.", "r²SCAN can choose the wrong magnetic order, or give one to a crystal that really has none."], "caution": "The crystal's structure or ground state is in some doubt; see the notes after the results.", "values": {"spontaneous_polarisation_μC_per_cm2": 34.1, "switching_barrier_upper_bound_meV_per_atom": 152, "polar_well_depth_upper_bound_meV_per_atom": 152, "ideal_switching_field_upper_bound_MV_per_cm": 80.1, "its_components_along_the_axes_μC_per_cm2": {"c": 34.1}, "quanta_between_branches_μC_per_cm2": {"c": 48.5}, "shifts_along_the_polarisation_Å": {"Sr1": 0.35, "Sr2": 0.2, "Al": 1.03, "Ti": -0.04, "S1": -0.21, "S2": 0.01, "S3": 0.09, "S4": 0.21, "S5": -0.1}, "reference_band_gap_eV": 0.82, "reference_energy_above_the_crystal_meV_per_atom": 152, "reference_structure": {"space_group": "Cmcm", "cell": {"a": 3.949, "b": 17.506, "c": 11.773}, "sites": [["Sr", "8f", 0, 0.3902, 0.0569], ["Al", "4c", 0, 0.0963, 0.25], ["Ti", "4c", 0, 0.727, 0.25], ["S", "4a", 0, 0, 0], ["S", "4c", 0, 0.5377, 0.25], ["S", "4c", 0, 0.8549, 0.25], ["S", "8f", 0, 0.1953, 0.116]]}}, "structure": {"cell": {"a": 3.864, "b": 17.115, "c": 12.154}, "sites": [["Sr", "4a", 0, 0.1187, 0], ["Sr", "4a", 0, 0.1325, 0.3742], ["Al", "4a", 0, 0.4366, 0.249], ["Ti", "4a", 0, 0.2134, 0.6607], ["S", "4a", 0, 0.0535, 0.6474], ["S", "4a", 0, 0.2923, 0.0311], ["S", "4a", 0, 0.3104, 0.3056], ["S", "4a", 0, 0.35, 0.6819], ["S", "4a", 0, 0.5003, 0.4059]], "relaxed_in": "r²SCAN", "starting_structure": "a calculated one from the Alexandria database"}, "ground_state": {"method": "r²SCAN", "program": "dft", "energy_above_hull_meV_per_atom": 40, "magnetic_order": "antiferromagnetic"}, "notes_on_the_results": {"notes": ["The shifts of the crystal's sites run from the reference to the crystal, and are measured from the mean of the S atoms. The largest shift in any direction is 1.17 Å, of Al.", "The path has a gap at every point that was calculated.", "A far one, in space group C2/c, lies 325 meV per atom above the crystal. It gives no polarisation, since the electrons' state and its Berry phase couldn't be followed smoothly to it.", "The remaining notes are on the crystal's structure and ground state.", "Without a U, the gap in r²SCAN of a compound with moments on an open d shell can be several times too narrow."]}, "run_times": {"this_property": ["r²SCAN relaxation, 3 runs (18 atoms, 81 k-points, spin-polarised): from 56 s (2 steps) to 64 s (11 steps) on 16 vCPUs, summing to 3.0 min.", "r²SCAN single point, 2 runs (18 atoms, 120 k-points, spin-polarised): 35 to 38 s each on 16 vCPUs (Intel Xeon).", "r²SCAN single point with band energies, 5 runs (18 atoms, 120 k-points, spin-polarised): from 42 s (bands at 30 k-points) to 76 s (bands at 186 k-points) on 16 vCPUs (Intel Xeon), summing to 4.7 min.", "r²SCAN single point with Berry-phase polarisation, 30 runs (18 atoms, 147 k-points, spin-polarised): 36 s to 3.4 min each on 16 vCPUs (Intel Xeon), summing to 44 min.", "The learned potential PET-OMat, screening of polarisation-switching paths (18 atoms, 4 paths): 31 s on 4 vCPUs (Intel Xeon).", "Together these used 14 vCPU-hours."]}}